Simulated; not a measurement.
{"formula": "Nd2O2(O2)", "space_group": "C2/m", "property": "band gap", "method": {"name": "HSE06, without phonons or spin–orbit coupling", "program": "our DFT code"}, "notes": ["HSE06's band edges were sought on its k-mesh, at points where the ground state's bands lie at or near their edges, and where its own levels pointed to a narrower gap. So a place that symmetry doesn't fix is usually taken from those bands, and is only rough.", "Real 4f levels can lie within the gap, and absorb light below it.", "Coordinates of k are in the reciprocal axes of the conventional cell.", "The remaining notes are on the crystal's structure and ground state.", "Nd is calculated as trivalent, with its 4f electrons held in the core, so their moment and levels are left out. Its PAW file is pslibrary's, regenerated with an added f projector that was set by agreement with VASP."], "values": {"band_gap_eV": 5.26, "gap_type": "indirect", "valence_top_at": "zone-boundary point k = (0.5, 0.5, −0.5)", "conduction_bottom_at": "near k = (0.99, 0.33, −0.51)", "least_direct_gap_eV": 5.48, "least_direct_gap_at": "near k = (0.99, 0.33, −0.51)"}, "structure": {"cell": {"a": 6.719, "b": 4.035, "c": 6.518, "beta": 97.93}, "sites": [["Nd", "4i", 0.1984, 0, 0.2311], ["O", "4i", 0.1525, 0, 0.8583], ["O", "4i", 0.4226, 0, 0.5714]], "relaxed_in": "r²SCAN", "starting_structure": "a calculated one from the Materials Project"}, "ground_state": {"method": "r²SCAN", "program": "our DFT code", "energy_above_hull_meV_per_atom": 0, "band_gap_eV": 4.04, "magnetic_order_without_4f_moments": "none"}, "notes_on_the_results": {"on_the_method": {"known_error": "In our tests on crystals other than halides to which it gave 4 to 6 eV, HSE06 missed 14 measured band gaps by 0.4 eV on average, nearly always too narrow, and 28 edges of absorption by as much, either way."}}, "run_times": {"this_property": ["Our DFT code, HSE06 single point with band energies (6 atoms, 64 k-points, bands at 11 k-points): 59 s on 16 vCPUs (AMD EPYC)."]}}